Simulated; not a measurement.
{"formula": "SnSe", "space_group": "Fm-3m", "property": "Mössbauer parameters", "of": {"nucleus": "119Sn"}, "method": {"name": "r²SCAN+rVV10", "program": "dft", "known_error": "In our tests its isomer shifts missed 27 measured ones by 0.12 mm/s on average, and its splittings were typically a quarter off, and too large for tin(II)."}, "notes": ["The parameters are for atoms at rest.", "The isomer shift is against CaSnO₃ or SnO₂, from the density at the nucleus by a straight line that is fitted to measured shifts. How well it ranks similar crystals hasn't been tested.", "The values leave out spin–orbit coupling.", "The remaining notes are on the crystal's structure and ground state.", "A real form can lie above another if it is made at high pressure or temperature. DFT can also misrank two forms, as r²SCAN puts rutile above anatase, and hcp Co above bcc.", "The ground state's two gaps alone don't show whether spin–orbit coupling has inverted the bands."], "caution": "The crystal's structure or ground state is in some doubt; see the notes after the results.", "values": {"sites": {"Sn": {"isomer_shift_mm_per_s": 3.68, "quadrupole_splitting_mm_per_s": 0}}}, "structure": {"cell": {"a": 5.984}, "sites": [["Sn", "4a", 0, 0, 0], ["Se", "4b", 0.5, 0.5, 0.5]], "relaxed_in": "r²SCAN+rVV10", "starting_structure": "a calculated one from the Materials Project"}, "ground_state": {"method": "r²SCAN+rVV10", "program": "dft", "energy_above_hull_meV_per_atom": 40, "magnetic_order": "none"}, "notes_on_the_results": {"notes": ["By Löwdin's projections, Sn's valence shell holds 1.88 s and 1.76 p electrons. These counts move charge from anions to cations, so they compare only between sites with like neighbours, and to about 0.03 electron. In a few test crystals an s electron was worth about +3.6 mm/s of shift, and a p electron −0.4.", "The remaining notes are on the crystal's structure and ground state.", "The crystal lies 40 meV per atom above another structure of this formula, one from the Materials Project in space group Pnma.", "The ground state's bands, in r²SCAN+rVV10, touch or overlap only slightly, and that functional can close a real gap."]}, "run_times": {"this_property": ["r²SCAN+rVV10 single point with electric field gradients (2 atoms, 9×9×9 k-mesh): 4 s on 4 vCPUs (Intel Xeon).", "r²SCAN+rVV10 single point (2 atoms, 9×9×9 k-mesh): 3 s on 4 vCPUs (Intel Xeon).", "Together these used 28 vCPU-seconds."]}}